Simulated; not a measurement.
{"formula": "La2Ir4AuAs3", "space_group": "P-4m2", "property": "relaxed structure and formation energy", "method": {"name": "r²SCAN", "program": "our DFT code", "known_error": "On compounds other than oxides and halides in our tests, it missed measured formation enthalpies by 0.06 eV per atom and volumes by 1.6% on average. Its competing phases and elements may have used any of our builds. Put on one zero, their energies agreed within 0.13 meV per atom in nine of ten, but about one magnetic run in fifty ended in another state."}, "notes": ["A learned potential took the relaxation's first steps, and DFT finished it. No distortion of lower symmetry was looked for, except any that an order of spins or orbitals brings, so the crystal may be unstable against one.", "The values with spin–orbit coupling rest on a further run, with no atom moved. All the others leave it out. In our tests on six compounds, our DFT code and VASP differed by 0.01 eV per atom on average in the coupling's effect on the formation energy.", "The hull is built from a list of measured and predicted phases of these elements, in the same method. Most of those were relaxed by a learned potential and then loosely by DFT, which in a few left the potential's cell as it was.", "In our tests the cohesive energies of 22 transition metals missed by 0.4 eV per atom on average, and a compound carries its elements' errors in proportion.", "The states at the Fermi level are averaged over about 0.1 eV.", "A label such as Ir1 counts that element's sites, in the structure's order.", "The formation energy is relative to double hcp La, fcc Ir, fcc Au and black As (not its usual form).", "Our list of phases has no other structure of this formula, so none was compared."], "values": {"formation_energy_eV_per_atom": -0.728, "energy_above_hull_meV_per_atom": 103, "cohesive_energy_eV_per_atom": 5.57, "band_gap_eV": 0.0, "states_at_fermi_level_per_eV_per_atom": 0.3, "unenhanced_sommerfeld_coefficient_mJ_per_K2_per_mol_of_atoms": 0.71, "density_g_per_cm3": 12.81, "volume_Å3_per_atom": 19.03, "magnetic_order": "none", "formation_energy_with_spin_orbit_eV_per_atom": -0.716, "band_gap_with_spin_orbit_eV": 0.0, "states_at_fermi_level_with_spin_orbit_per_eV_per_atom": 0.34, "dimensions_of_bonding": 3, "is_polar": false, "nearest_neighbours_Å": {"Ir–As": 2.36, "Ir–Au": 2.62, "La–Ir": 3.18}, "neighbours": {"La": "8 Ir (4 at 3.18 and 4 at 3.43 Å), 6 As (4 at 3.27 and 2 at 3.35 Å) and 2 Au at 3.35 Å [LaAs₆ trigonal prism; 1 more As at 4.08 Å]", "Ir1 and Ir2": "4 As at 2.53 Å, 4 Ir at 3.00 Å and 4 La at 3.43 Å [IrAs₄ tetrahedron, angles 107 to 114°]", "Ir3": "3 As (1 at 2.36 and 2 at 2.62 Å), 2 Au at 2.62 Å and 4 La at 3.18 Å", "Au": "4 Ir at 2.62 Å, 4 As at 3.00 Å and 4 La at 3.35 Å", "As1": "4 Ir at 2.62 Å, 4 Au at 3.00 Å and 4 La at 3.35 Å", "As2": "5 Ir (1 at 2.36 and 4 at 2.53 Å) and 4 La at 3.27 Å"}, "lowest_mixture_of_other_formulas": [{"formula": "LaAs", "space_group": "Fm-3m", "share_of_atoms": 0.345, "formation_energy_eV_per_atom": -1.838, "structure_is_from": "the Materials Project"}, {"formula": "Ir", "share_of_atoms": 0.336}, {"formula": "IrAs2", "space_group": "P2_1/c", "share_of_atoms": 0.191, "formation_energy_eV_per_atom": -0.555, "structure_is_from": "the Materials Project"}, {"formula": "La14Au51", "space_group": "P-6", "share_of_atoms": 0.128, "formation_energy_eV_per_atom": -0.712, "structure_is_from": "the Materials Project"}], "energy_above_that_mixture_meV_per_atom": 103}, "structure": {"cell": {"a": 4.245, "c": 10.563}, "sites": [["La", "2g", 0, 0.5, 0.255], ["Ir", "1a", 0, 0, 0], ["Ir", "1b", 0.5, 0.5, 0], ["Ir", "2g", 0, 0.5, 0.6456], ["Au", "1c", 0.5, 0.5, 0.5], ["As", "1d", 0, 0, 0.5], ["As", "2g", 0, 0.5, 0.8688]], "relaxed_in": "r²SCAN", "before_relaxation": {"source": "a calculated one from the Alexandria database", "space_group": "P-4m2", "cell": {"a": 4.24, "c": 10.784}, "sites": [["La", "2g", 0, 0.5, 0.2553], ["Ir", "1a", 0, 0, 0], ["Ir", "1b", 0.5, 0.5, 0], ["Ir", "2g", 0, 0.5, 0.6504], ["Au", "1c", 0.5, 0.5, 0.5], ["As", "1d", 0, 0, 0.5], ["As", "2g", 0, 0.5, 0.8702]]}}, "notes_on_the_results": {"notes": ["Through its 6 As, La shares faces with 2 La, edges with 2 La, 9 Ir and 2 Au, and corners with 8 La (La–As–La 127 to 133°), 10 Ir and 4 Au. Through their 4 As, Ir1 and Ir2 each share edges with 4 La and 4 Ir, and corners with 8 La and 8 Ir (Ir–As–Ir 114 to 123°). Through its 3 As, Ir3 shares edges with 5 La and 2 Au, and corners with 2 La, 10 Ir (Ir–As–Ir 108 to 123°) and 4 Au. Through its 4 As, Au shares edges with 4 La, 4 Ir and 4 Au, and corners with 8 La, 8 Ir and 4 Au (Au–As–Au 180°).", "No lower state came from starting with parallel spins.", "Its electrons could fill whole bands, but these overlap the next by at least 1.31 eV."]}, "run_times": {"relaxation_and_ground_state": ["The learned potential PET-MAD, first guess at the structure, which DFT may not use (10 atoms): 23 s on 4 vCPUs (AMD EPYC).", "Our DFT code, r²SCAN single point, 5 runs (10 atoms): from 25 s (196 k-points, light settings) to 57 s (486 k-points) on 4 vCPUs (Intel Xeon), summing to 3.0 min.", "Our DFT code, r²SCAN relaxation (10 atoms, 196 k-points, 8 steps): 72 s on 4 vCPUs (Intel Xeon).", "Our DFT code, r²SCAN single point with band energies (10 atoms, 256 k-points, bands at 126 k-points): 11 s on 16 vCPUs (AMD EPYC).", "Our DFT code, r²SCAN single point with density of states (10 atoms, 147 k-points, 1,176-point k-mesh for the density of states): 38 s on 4 vCPUs (Intel Xeon).", "Our DFT code, r²SCAN+SOC single point with density of states (10 atoms, 147 k-points, 1,176-point k-mesh for the density of states): 27 s on 16 vCPUs (AMD EPYC).", "Together these used 31 vCPU-minutes."]}}